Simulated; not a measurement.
{"formula": "Mg6CuZn", "space_group": "I4/mmm", "property": "optical response and colour of a metal", "method": {"name": "r²SCAN", "program": "dft", "known_error": "In our tests on 21 metals, its reflectance near 633 nm missed the measured one by 4 percentage points in the median, but by 19 to 28 in copper, TiN and AuAl₂, and in an earlier test by 38 in VN."}, "notes": ["The spectrum is that of independent particles, without local fields or spin–orbit coupling. The free electrons' damping isn't calculated, but taken as 0.1 eV. The transitions between bands are smeared by 0.1 eV, and their lifetimes, which would smooth peaks and dips, are left out.", "A reflectance is a flat surface's at normal incidence, and the colour is that of its mirror reflection in daylight. They and ε are means over polarisations. The film is free-standing and has that mean ε, and the sunlight is AM1.5G. The sphere is far smaller than the wavelength, and a value for a range is a mean over photon energy.", "The lowest plasmon is taken as the first energy at which ε₁ rises through zero with an ε₂ under 2, or under 5 if that zero is sharp. The strongest peak of energy loss can lie far higher. Over 8 eV ε₁ often grazes zero, so the plasmon can be many eV wide, and another zero could have counted. Its energy hasn't been tested against measurement."], "values": {"unscreened_plasma_energy_of_free_electrons_eV": 7.67, "polarisation_of_plasmon_and_onset": "none, as they are those of the mean ε", "lowest_plasmon_eV": 11.41, "interband_onset_eV": null, "reflectance_percent": {"450 nm": 89, "550 nm": 88, "633 nm": 86, "650 nm": 86}, "permittivity_at_633_nm": {"ε1": -32, "ε2": 16}, "interband_ε2": {"0.5 eV": 53, "0.75 eV": 45, "1 eV": 70, "1.25 eV": 31, "1.5 eV": 36, "2 eV": 14, "3 eV": 3.2, "5 eV": 1.2}, "plasmonic_quality_−ε1/ε2_at_633_nm": 2.0, "colour_CIELAB": {"L*": 95, "a*": 0, "b*": -1, "C*": 1}, "sunlight_absorbed_by_an_opaque_piece_percent": 14, "daylight_through_a_10_nm_film_percent": 20, "width_of_hyperbolic_range_eV": 0.0, "absorption_of_a_small_sphere_in_water_um2_per_um3": {"400 to 700 nm": 5.7, "700 to 1350 nm": 1.7}, "mean_interband_ε2_from_800_to_2500_nm": 46}, "structure": {"cell": {"a": 4.522, "c": 15.166}, "sites": [["Mg", "4e", 0, 0, 0.2493], ["Mg", "8g", 0, 0.5, 0.1045], ["Cu", "2a", 0, 0, 0], ["Zn", "2b", 0, 0, 0.5]], "relaxed_in": "r²SCAN", "starting_structure": "a calculated one from the Alexandria database"}, "ground_state": {"method": "r²SCAN", "program": "dft", "energy_above_hull_meV_per_atom": 56, "magnetic_order": "none"}, "notes_on_the_results": {"notes": ["With the transitions between bands, the lowest plasmon lies at 11.41 eV, where the mean ε₁ rises through zero and ε₂, with the free electrons' part, is 0.24.", "Up to 8 eV, the mean ε₂ of the transitions between bands has a local peak of 73 at 1.0 eV. It is already over 1 at 0.3 eV, the lowest energy that is looked at, so no onset is given. A clear window, in which it stays under 1 just above the plasmon, is looked for only where the plasmon lies under 5 eV.", "The absorption of a small sphere of it in water has no strong, clear peak between 0.5 and 5 eV, but rises to 306 μm² per μm³ by 5 eV. The sphere's plasmon needs ε₁ near −3.5 and a small ε₂."]}, "run_times": {"this_property": ["r²SCAN single point with independent-particle optics (8 atoms, 400 k-points, 200-point k-mesh for the optics, 94 bands, k·p interpolation between the k-points): 59 s on 4 vCPUs (AMD EPYC)."]}}